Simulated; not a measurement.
{"formula": "Pb2TiF8", "space_group": "C2/m", "property": "refractive index and optical absorption", "method": {"name": "r²SCAN by independent particles, moved to HSE06's gap, without excitons, local fields, phonons or spin–orbit coupling", "program": "dft", "known_error": "In our tests on 54 crystals with direct gaps over 1.2 eV, it missed the refractive index measured below the gap by 3% on average, while Abbe numbers were about a quarter too high, and absorption near the edge was often only half the measured."}, "notes": ["If p, d or f levels of Pb form a band edge, spin–orbit coupling mixes them, which can brighten a weak or forbidden transition, though not one that parity forbids, and can shrink the spread between polarisations.", "The onsets share the error of HSE06's gap. We have no test on such crystals, and in our tests on other compounds of early transition metals HSE06 was usually wider than the measured gap, mostly an edge of absorption, by 0.4 to 1.0 eV.", "In our tests on five halides of Tl or Pb, HSE06's gap with the coupling was 0.4 to 1.0 eV narrower than the measured one.", "Coordinates of k are in the reciprocal axes of the conventional cell.", "The remaining notes are on the crystal's structure and ground state.", "The gap of a halide in r²SCAN is typically 25 to 35% too narrow, by our tests."], "structure": {"cell": {"a": 10.327, "b": 7.559, "c": 4.768, "beta": 109.07}, "sites": [["Pb", "4i", 0.3416, 0, 0.6532], ["Ti", "2a", 0, 0, 0], ["F", "4i", 0.1171, 0, 0.7805], ["F", "4i", 0.417, 0, 0.1854], ["F", "8j", 0.1119, 0.176, 0.2459]], "relaxed_in": "r²SCAN", "starting_structure": "a calculated one from the Alexandria database"}, "values": {"refractive_index_at_long_wavelengths": 1.71, "electronic_permittivity": 2.91, "refractive_index_at_589_nm": 1.73, "refractive_index_at_589_nm_by_polarisation": {"along b": 1.71, "nearly perpendicular to the ab plane": 1.74, "at 8° from a": 1.75}, "birefringence_at_long_wavelengths": 0.044, "birefringence_at_589_nm": 0.047, "abbe_number": 35, "onset_of_direct_absorption_at_1_per_μm_eV": 4.66, "onset_above_band_gap_eV": 0.01, "onset_of_direct_absorption_at_10_per_μm_eV": 4.88, "direct_absorption_at_589_nm_per_μm": 0, "efficiency_of_an_ideal_solar_cell_0.5_μm_thick_by_direct_absorption_percent": 0.0}, "ground_state": {"method": "r²SCAN", "program": "dft", "energy_above_hull_meV_per_atom": 0, "magnetic_order": "none"}, "notes_on_the_results": {"notes": ["Every transition is moved up by 1.14 eV, which makes the least direct gap 4.65 eV, as in HSE06. That is also its band gap.", "The transition across r²SCAN's least direct gap, at the zone-boundary point k = (1, 0, −0.5), is weak: its Kane energy 2|p|²/m is 0.50 eV, as a mean over polarisations. The first transition at that point whose mean Kane energy is 1 eV or more lies 1.37 eV higher.", "Some polarisation reaches 1 per μm at 4.65 eV, and at 4.97 eV all of them do, a spread of 0.31 eV. The first polarisation lies at 49° from c and the last at 28° from c, 77° apart.", "Up to 12 eV, the mean ε₂, smoothed by 0.1 eV, has peaks of 0.79 at 5.0 eV, 5.1 at 7.5 eV and 5.1 at 10.0 eV."]}, "run_times": {"this_property": ["HSE06 single point with band energies (11 atoms, 36 k-points, bands at 5 k-points): 13 s on 16 vCPUs (Intel Xeon).", "r²SCAN single point with independent-particle optics (11 atoms, 96 k-points, 48-point k-mesh for the optics, 90 bands, k·p interpolation between the k-points): 59 s on 4 vCPUs (Intel Xeon).", "r²SCAN single point with independent-particle optics (11 atoms, 96 k-points, 1 k-point for the optics, 26 empty bands): 22 s on 4 vCPUs (Intel Xeon).", "Together these used 8.9 vCPU-minutes."]}}